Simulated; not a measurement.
{"formula": "Cs2CrBr6", "space_group": "Fm-3m", "property": "band gap", "method": {"name": "HSE06, without phonons or spin–orbit coupling", "program": "dft", "known_error": "In our tests HSE06 left no gap in two magnets that are measured to have one of about 1 eV or more."}, "notes": ["The calculation keeps the crystal's symmetry, so it could miss a gap that needs orbitals or charges to order, or atoms to pair.", "The remaining notes are on the crystal's structure and ground state.", "r²SCAN+U+rVV10 can choose the wrong magnetic order, or give one to a crystal that really has none."], "caution": "The crystal's structure or ground state is in some doubt; see the notes after the results.", "values": {"band_gap_eV": 0.0, "sizes_of_the_largest_moments_within_atomic_spheres_μB": {"Cr": 2.89}}, "structure": {"cell": {"a": 10.549}, "sites": [["Cs", "8c", 0.25, 0.25, 0.25], ["Cr", "4a", 0, 0, 0], ["Br", "24e", 0.238, 0, 0]], "relaxed_in": "r²SCAN+U+rVV10 (U = 1 eV on Cr)", "starting_structure": "a calculated one from the Alexandria database"}, "ground_state": {"method": "r²SCAN+U+rVV10", "program": "dft", "energy_above_hull_meV_per_atom": 64, "band_gap_eV": 0.0, "magnetic_order": "antiferromagnetic", "kind_of_order_is_decided_in_this_method": false}, "notes_on_the_results": {"notes": ["The remaining notes are on the crystal's structure and ground state.", "The magnetic order is undecided, since the lowest states are too close to rank with confidence.", "The crystal comes out as a metal with its U, which suits insulators: a U favours moments, and an order of charges or orbitals that would open a gap can be missed."]}, "run_times": {"this_property": ["HSE06 single point with band energies, 2 runs (18 atoms, 32 k-points, bands at 2 k-points, spin-polarised): 40 to 72 s each on 32 vCPUs.", "PBEsol+U single point, 6 runs (18 atoms, 4 k-points, spin-polarised): 8 to 13 s each on 4 vCPUs (Intel Xeon), summing to 69 s.", "PBEsol+U search for the lowest filling of the orbitals (18 atoms, 4 k-points, spin-polarised, light settings): 8 s on 4 vCPUs (Intel Xeon).", "Together these used 65 vCPU-minutes."]}}